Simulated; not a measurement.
{"formula": "PbTaSe2", "space_group": "P-6m2", "property": "sound speeds, the Debye temperature, and rough estimates of the thermal conductivity", "method": {"name": "Christoffel's equation for sound, starting from the crystal as relaxed in RPBE", "program": "dft", "run_in": "RPBE", "by_quantity": ["Debye temperature, longitudinal speed of sound, transverse speed of sound: RPBE, from the elastic constants"], "in_general": "The elastic constants, from strained cells in the ground state's own method, give the speeds and the Debye temperature. Cahill's model gives the conductivity of a glass, and Slack's formula a rough one for the crystal, with no scattering calculated and the anharmonicity guessed from Poisson's ratio. In our test on 51 measured crystals, with r²SCAN's elastic constants, Slack's was typically off by a factor of 2.6, either way. The ground state's own program gives the stresses. Our own scripts fit the elastic constants to them, and apply the published formulas."}, "structure": {"cell": {"a": 3.516, "c": 9.622}, "sites": [["Pb", "1a", 0, 0, 0], ["Ta", "1d", "1/3", "2/3", 0.5], ["Se", "2g", 0, 0, 0.3274]], "relaxed_in": "RPBE", "starting_structure": "a measured one from the Crystallography Open Database"}, "values": {"longitudinal_sound_speed_of_a_polycrystal_in_km/s": 3.05, "shear_sound_speed_of_a_polycrystal_in_km/s": 1.59, "Debye_mean_of_the_sound_speeds_in_km/s": 1.66, "highest_sound_speed_in_any_direction_in_km/s": 3.61, "lowest_sound_speed_in_any_direction_in_km/s": 0.93, "acoustic_impedance_of_a_polycrystal_in_MRayl": 26.8, "Debye_temperature_from_the_elastic_constants_in_K": 168, "least_lattice_thermal_conductivity_at_300_K_by_Cahill's_model_in_W/(m_K)": 0.39, "lattice_thermal_conductivity_at_300_K_by_Slack's_formula_in_W/(m_K)": null}, "notes_on_the_results": {"notes": ["Sound, from the elastic constants by the DFT code's RPBE: in a polycrystal 3.05 km/s lengthwise and 1.59 in shear, from a bulk modulus of 52.0 GPa, a shear modulus of 22.3 GPa and a density of 8.80 g/cm³. Its acoustic impedance is 26.8 MRayl.", "The three waves' speeds in km/s are 3.61, 2.14 and 0.93 along a; 3.52, 0.93 and 0.93 along c. Over all directions they range from 0.93 to 3.61.", "Debye temperature: 168 K, from a mean speed of 1.66 km/s, which is over the single crystal's directions and weights the slowest waves most.", "Cahill's model gives 0.39 W/(m K) at 300 K for the conductivity that its lattice would have as a glass, which is roughly the least that it could have.", "In RPBE it is a metal, whose electrons carry and scatter heat, so Slack's estimate is left out."]}, "run_times": {"this_calculation": ["RPBE relaxation in a fixed cell for the elastic constants, 4 runs (4 atoms, 3,528 k-points): from 13 s (4 steps) to 2.1 min (6 steps) on 16 vCPUs, summing to 4.1 min."]}}